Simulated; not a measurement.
{"formula": "ScMgAuAl", "space_group": "F-43m", "property": "relaxed structure and formation energy", "method": {"name": "r²SCAN", "program": "our DFT code", "known_error": "On alloys and other crystals with few anions or none in our tests, it missed measured formation enthalpies by 0.05 eV per atom and volumes by 1.5% on average. Its competing phases and elements may have used any of our builds. Put on one zero, their energies agreed within 0.13 meV per atom in nine of ten, but about one magnetic run in fifty ended in another state."}, "notes": ["A learned potential took the relaxation's first steps, and DFT finished it. No distortion of lower symmetry was looked for, except any that an order of spins or orbitals brings, so the crystal may be unstable against one.", "The values with spin–orbit coupling rest on a further run, with no atom moved. All the others leave it out. In our tests on six compounds, our DFT code and VASP differed by 0.01 eV per atom on average in the coupling's effect on the formation energy.", "The hull is built from a list of measured and predicted phases of these elements, in the same method. Most of those were relaxed by a learned potential and then loosely by DFT, which in a few left the potential's cell as it was.", "In our tests the cohesive energies of 22 transition metals missed by 0.4 eV per atom on average, and a compound carries its elements' errors in proportion.", "The states at the Fermi level are averaged over about 0.1 eV.", "The formation energy is relative to hcp Sc (ferromagnetic in r²SCAN, unlike the real metal; the moments lower that metal by about 40 meV per Sc atom), hcp Mg, fcc Au and fcc Al.", "Our list of phases has no other structure of this formula, so none was compared."], "structure": {"cell": {"a": 6.663}, "sites": [["Sc", "4a", 0, 0, 0], ["Mg", "4b", 0.5, 0.5, 0.5], ["Au", "4c", 0.25, 0.25, 0.25], ["Al", "4d", 0.75, 0.75, 0.75]], "relaxed_in": "r²SCAN", "before_relaxation": {"source": "a calculated one from the Alexandria database", "space_group": "F-43m", "cell": {"a": 6.701}, "sites": [["Sc", "4a", 0, 0, 0], ["Mg", "4b", 0.5, 0.5, 0.5], ["Au", "4c", 0.25, 0.25, 0.25], ["Al", "4d", 0.75, 0.75, 0.75]]}}, "values": {"formation_energy_eV_per_atom": -0.524, "energy_above_hull_meV_per_atom": 118, "cohesive_energy_eV_per_atom": 3.71, "band_gap_eV": 0.0, "states_at_fermi_level_per_eV_per_atom": 0.31, "unenhanced_sommerfeld_coefficient_mJ_per_K2_per_mol_of_atoms": 0.74, "density_g_per_cm3": 6.58, "volume_Å3_per_atom": 18.49, "magnetic_order": "none", "formation_energy_with_spin_orbit_eV_per_atom": -0.538, "band_gap_with_spin_orbit_eV": 0.0, "states_at_fermi_level_with_spin_orbit_per_eV_per_atom": 0.32, "dimensions_of_bonding": 3, "is_polar": false, "nearest_neighbours_Å": {"Mg–Au": 2.89, "Sc–Al": 2.89, "Sc–Au": 2.89}, "neighbours": {"Sc": "4 Au at 2.89 Å, 4 Al at 2.89 Å and 6 Mg at 3.33 Å", "Mg": "4 Au at 2.89 Å, 4 Al at 2.89 Å and 6 Sc at 3.33 Å", "Au": "4 Sc at 2.89 Å, 4 Mg at 2.89 Å and 6 Al at 3.33 Å", "Al": "4 Sc at 2.89 Å, 4 Mg at 2.89 Å and 6 Au at 3.33 Å"}, "lowest_mixture_of_other_formulas": [{"formula": "ScAuAl", "space_group": "P-62c", "share_of_atoms": 0.375, "formation_energy_eV_per_atom": -0.824, "structure_is_from": "the Materials Project"}, {"formula": "Mg3Au", "space_group": "P6_3cm", "share_of_atoms": 0.25, "formation_energy_eV_per_atom": -0.434, "structure_is_from": "the Materials Project"}, {"formula": "ScAl2", "space_group": "Fd-3m", "share_of_atoms": 0.188, "formation_energy_eV_per_atom": -0.53, "structure_is_from": "the Materials Project"}, {"formula": "ScMgAu", "space_group": "Pnma", "share_of_atoms": 0.188, "formation_energy_eV_per_atom": -0.667, "structure_is_from": "OQMD"}], "energy_above_that_mixture_meV_per_atom": 118}, "notes_on_the_results": {"notes": ["No lower state came from starting with parallel or opposed spins."]}, "run_times": {"relaxation_and_ground_state": ["The learned potential PET-MAD, first guess at the structure, which DFT may not use (4 atoms): 15 s on 4 vCPUs (Intel Xeon).", "Our DFT code, r²SCAN single point, 8 runs: from 5 s (4 atoms, 5×5×5 k-mesh, spin-polarised) to 14 s (8 atoms, 256 k-points, spin-polarised, light settings) on 4 vCPUs (AMD EPYC), summing to 58 s.", "Our DFT code, r²SCAN relaxation, 2 runs (4 atoms): 8 s (8×8×8 k-mesh, 4 steps) and 15 s (14×14×14 k-mesh, 3 steps) on 4 vCPUs (AMD EPYC).", "Our DFT code, r²SCAN single point with band energies (4 atoms, 9×9×9 k-mesh, bands at 108 k-points): 8 s on 4 vCPUs (AMD EPYC).", "Our DFT code, r²SCAN single point with density of states (4 atoms, 12×12×12 k-mesh): 7 s on 4 vCPUs (AMD EPYC).", "Our DFT code, r²SCAN+SOC single point with density of states (4 atoms, 12×12×12 k-mesh): 10 s on 16 vCPUs (AMD EPYC).", "Together these used 10 vCPU-minutes."]}}